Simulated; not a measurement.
{"formula": "LiBO2", "space_group": "I-42d", "property": "point defect", "of": {"defect": "O vacancy"}, "method": {"name": "HSE06 supercell at one k-point, with the atoms held where r²SCAN left them after a search in PBEsol, and corrected for its size", "program": "VASP 6.6.1, with our DFT code for the band gap and the permittivities, and pydefect 0.10.1 for the correction", "known_error": "Seven anion vacancies' levels were 0.5 eV from measured ones on average."}, "notes": ["Charges from +2 to 0 were calculated, in a supercell of 128 atoms whose images lie 10.6 Å apart. There, at one mean-value k-point, away from Γ, VASP relaxed seven defect structures with PBEsol, and then, with r²SCAN, the best at each charge that the defect held. A relaxation stops, often at its first step in the second functional, once it is predicted to gain under 4 meV more in the first or 8 meV in the second, and that gain is counted. One that runs out of steps may have up to 50 meV left. The size correction (after Kumagai and Oba) uses a static permittivity of 6.5 to 9.9 by axis.", "The remaining notes are on the crystal's structure and ground state.", "The measured crystal that matches it was made under high pressure, and may be only metastable at normal pressure.", "The gap in r²SCAN is typically 20 to 30% too narrow, by our tests."], "caution": "Some of these results are doubtful; see the notes after them.", "structure": {"cell": {"a": 4.177, "c": 6.535}, "sites": [["Li", "4a", 0, 0, 0], ["B", "4b", 0, 0, 0.5], ["O", "8d", 0.3412, 0.25, 0.125]], "relaxed_in": "r²SCAN", "starting_structure": "a measured one from the Crystallography Open Database"}, "values": {"host_band_gap_eV": 9.21, "stable_charges": [2, 0], "further_charges_may_be_stable": true, "transition_levels": [{"charges": "+2/0", "above_valence_band_eV": 4.31, "below_conduction_band_eV": 4.9}]}, "ground_state": {"method": "r²SCAN", "program": "our DFT code", "energy_above_hull_meV_per_atom": 0, "magnetic_order": "none"}, "notes_on_the_results": {"notes": ["VASP then ran HSE06 on three of the defect's structures and on the perfect cell, with the atoms held. Those are the states that were stable in r²SCAN or might become so, and the hybrid hasn't tested any other charge. The valence-band top is the perfect cell's highest level, moved by r²SCAN's step from its k-point to the true top, and the gap of 9.2 eV is HSE06's by our DFT code.", "As the Fermi level rises through the gap, the defect's charge goes from +2 to 0. (+2/0) lies 4.31 eV above the valence-band top and 4.90 eV below the conduction-band bottom. It takes more than one electron at once (negative U), and there the charge +1 lies 0.17 eV higher. No negative state was found to be stable in the gap.", "Counting from the valence-band top, the study from r²SCAN's energies, in the same gap, has (+2/0) at 4.28 eV.", "At a charge of +2, its 2 nearest B (at first 1.48 Å away) move about 0.4 Å outwards. At a charge of 0, its 2 nearest B (at first 1.48 Å away) move about 0.15 Å inwards.", "No run was made at a negative charge, since the search stops where PBEsol shows no level of the defect's own for more electrons, so such a state isn't ruled out.", "HSE06 often makes so wide a gap too narrow, by a few tenths of an eV or, in the widest, by over 2 eV, so levels may lie further from one edge or both than is given, and one just inside the true gap may be missed."]}, "run_times": {"this_property": ["Our DFT code, r²SCAN single point (8 atoms, 144 k-points): 5 s on 4 vCPUs (AMD EPYC).", "Our DFT code, HSE06 single point with band energies (8 atoms, 5×5×5 k-mesh, bands at 3 k-points): 12 s on 16 vCPUs (AMD EPYC).", "Our DFT code, r²SCAN single point with band energies (8 atoms, 7×7×7 k-mesh, bands at 4 k-points): 5 s on 4 vCPUs (AMD EPYC).", "Our DFT code, r²SCAN DFPT Γ-point phonons, permittivity and Born charges with their ground state (8 atoms, 144 k-points, further k-points of its own for the field's response): 16 s on 4 vCPUs (AMD EPYC).", "pydefect, finite-size charge corrections, 8 runs: 2 to 3 s each on 4 vCPUs (AMD EPYC), summing to 20 s.", "Its runs, timed or not, include those on the perfect crystal, and the semilocal search for the defect's structures."]}}